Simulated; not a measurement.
{"formula": "CsLi(NH2)2", "space_group": "P6_222", "property": "relaxed structure and formation energy", "method": {"name": "r²SCAN", "program": "dft", "known_error": "On compounds other than oxides and halides in our tests, it missed measured formation enthalpies by 0.06 eV per atom and volumes by 1.6% on average. Its competing phases and elements may have used any of our builds. Put on one zero, their energies agreed within 0.13 meV per atom in nine of ten, but about one magnetic run in fifty ended in another state."}, "notes": ["A learned potential took the relaxation's first steps, and DFT finished it. No distortion of lower symmetry was looked for, except any that an order of spins or orbitals brings, so the crystal may be unstable against one.", "The hull is built from a list of measured and predicted phases of these elements, in the same method. Most of those were relaxed by a learned potential and then loosely by DFT, which in a few left the potential's cell as it was.", "The formation energy leaves out zero-point energy, which matters with so much hydrogen, and in our tests those of compounds rich in N–H bonds lay 0.06 to 0.19 eV per atom below their measured enthalpies.", "The formation energy is relative to bcc Cs, bcc Li, N₂ molecules and H₂ molecules.", "Our list of phases has no other structure of this formula, so none was compared.", "The gap in r²SCAN is typically 20 to 30% too narrow, by our tests."], "values": {"formation_energy_eV_per_atom": -0.507, "energy_above_hull_meV_per_atom": 0, "cohesive_energy_eV_per_atom": 3.15, "band_gap_eV": 2.86, "gap_is_direct": false, "least_direct_gap_eV": 2.91, "density_g_per_cm3": 2.98, "volume_Å3_per_atom": 11.96, "magnetic_order": "none", "dimensions_of_bonding": 3, "is_polar": false, "nearest_neighbours_Å": {"N–H": 1.02, "Li–N": 2.1, "Cs–N": 3.39}, "neighbours": {"Cs": "10 N (4 at 3.39, 4 at 3.53 and 2 at 3.90 Å) and 4 Li at 3.45 Å", "Li": "4 N at 2.10 Å [LiN₄, with angles of 97, 99 and 136°]", "N": "2 H at 1.02 Å (103° apart), 2 Li at 2.10 Å (Li–N–Li 83°) and 5 Cs (2 at 3.39, 2 at 3.53 and 1 at 3.90 Å)", "H": "1 N at 1.02 Å, facing 1 N at 3.04 Å (N–H···N 146°, beyond van der Waals contact)"}, "shortest_distances_of_other_pairs_Å": {"Li–Li": 2.77}, "lowest_mixture_of_other_formulas": [{"formula": "CsLi2(NH2)3", "space_group": "Cmcm", "share_of_atoms": 0.75, "formation_energy_eV_per_atom": -0.527}, {"formula": "CsNH2", "space_group": "P2_1/m", "share_of_atoms": 0.25, "formation_energy_eV_per_atom": -0.405, "structure_is_by_analogy": true}], "energy_above_that_mixture_meV_per_atom": -11}, "structure": {"cell": {"a": 6.319, "c": 8.3}, "sites": [["Cs", "3c", 0.5, 0, 0], ["Li", "3b", 0, 0, 0.5], ["N", "6i", 0.1439, 0.2878, 0], ["H", "12k", 0.0957, 0.4039, 0.052]], "relaxed_in": "r²SCAN", "before_relaxation": {"source": "a calculated one from the Materials Project", "space_group": "P6_222", "cell": {"a": 6.503, "c": 8.511}, "sites": [["Cs", "3c", 0.5, 0, 0], ["Li", "3b", 0, 0, 0.5], ["N", "6i", 0.1406, 0.2812, 0], ["H", "12k", 0.0882, 0.3941, 0.0453]]}}, "notes_on_the_results": {"notes": ["Through its 4 N, Li shares edges with 2 Li. That count leaves out Cs.", "The relaxed crystal is itself among the listed phases, one from the Materials Project, and the Materials Project or the COD lists a sample in its space group.", "No moments survive from a start with parallel spins.", "The band gap is indirect, from M to Γ. The least direct gap lies at Γ."]}, "run_times": {"relaxation_and_ground_state": ["r²SCAN single point, 2 runs (24 atoms): 14 s (48 k-points, spin-polarised) and 17 s (180 k-points) on 4 vCPUs (AMD EPYC).", "r²SCAN relaxation (24 atoms, 48 k-points, 6 steps): 17 s on 4 vCPUs (AMD EPYC).", "r²SCAN single point with band energies (24 atoms, 48 k-points, bands at 48 k-points): 9 s on 16 vCPUs (AMD EPYC).", "r²SCAN single point with band energies (24 atoms, 48 k-points, bands at 19 k-points): 13 s on 4 vCPUs (AMD EPYC).", "Together these used 6.5 vCPU-minutes."]}}